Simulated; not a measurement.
{"formula": "Ba7Al4Sn9", "space_group": "Fmm2", "property": "Mössbauer parameters", "of": {"nucleus": "119Sn"}, "method": {"name": "r²SCAN", "program": "dft", "known_error": "In our tests its isomer shifts missed 27 measured ones by 0.12 mm/s on average, and its splittings were typically a quarter off, and too large for tin(II)."}, "notes": ["The parameters are for atoms at rest. Velocities are for the γ ray of 23.87 keV. The splitting has the sign of eQVzz, for the excited level's tabulated quadrupole moment Q of −132 mb (Stone, IAEA, INDC(NDS)-0833, 2021). A site's number counts its element's sites in the structure's order.", "The isomer shift is against CaSnO₃ or SnO₂, from the density at the nucleus by a straight line that is fitted to the measured shifts of 27 sites. How well it ranks similar crystals hasn't been tested.", "Spin–orbit coupling is left out, which can move the gradients at and beside Sn. In our tests it moved some heavy elements' by next to nothing, and Bi's in Bi₂Se₃ by over half.", "Where the asymmetry is near 1, the signs and Vzz's axis say little."], "values": {"sites": {"Sn1": {"isomer_shift_mm_per_s": 2.3, "quadrupole_splitting_mm_per_s": 1.61, "Vzz_1e21_V_per_m2": -17.1, "asymmetry": 0.92, "Vzz_axis": "along b"}, "Sn2": {"isomer_shift_mm_per_s": 2.09, "quadrupole_splitting_mm_per_s": -1.66, "Vzz_1e21_V_per_m2": 19.4, "asymmetry": 0.44, "Vzz_axis": "at 75° to its shortest bond (to Al)"}, "Sn3": {"isomer_shift_mm_per_s": 1.85, "quadrupole_splitting_mm_per_s": -1.29, "Vzz_1e21_V_per_m2": 15.4, "asymmetry": 0.24, "Vzz_axis": "towards a neighbouring Sn"}, "Sn4": {"isomer_shift_mm_per_s": 1.93, "quadrupole_splitting_mm_per_s": -1.38, "Vzz_1e21_V_per_m2": 14.7, "asymmetry": 0.93, "Vzz_axis": "at 88° to its shortest bond (to Al)"}, "Sn5": {"isomer_shift_mm_per_s": 2.13, "quadrupole_splitting_mm_per_s": -1.44, "Vzz_1e21_V_per_m2": 16.9, "asymmetry": 0.43, "Vzz_axis": "at 71° to its shortest bond (to Al)"}}, "mean_isomer_shift_mm_per_s": 2.03}, "structure": {"cell": {"a": 10.708, "b": 27.691, "c": 9.283}, "sites": [["Ba", "4a", 0, 0, 0], ["Ba", "8b", 0.25, 0.25, 0.0973], ["Ba", "16e", 0.2265, 0.1038, 0.3532], ["Al", "8c", 0, 0.0584, 0.6417], ["Al", "8c", 0, 0.2008, 0.8581], ["Sn", "4a", 0, 0, 0.3922], ["Sn", "8c", 0, 0.1404, 0.0788], ["Sn", "8c", 0, 0.1538, 0.6136], ["Sn", "8c", 0, 0.2035, 0.338], ["Sn", "8d", 0.2038, 0, 0.6345]], "relaxed_in": "r²SCAN", "starting_structure": "a guess, made by putting other elements into another crystal's structure, and relaxing or resizing it with learned potentials"}, "ground_state": {"method": "r²SCAN", "program": "dft", "energy_above_hull_meV_per_atom": 9, "magnetic_order": "none"}, "notes_on_the_results": {"notes": ["By Löwdin's projections, Sn1's valence shell holds 1.45 s and 2.64 p electrons, of which the p orbital along the axis of Vzz holds 1.02 electrons, and the two across it 0.81 each on average; Sn2's valence shell holds 1.40 s and 2.92 p electrons, of which the p orbital along the axis of Vzz holds 0.80 electrons, and the two across it 1.06 each on average; Sn5's valence shell holds 1.38 s and 2.86 p electrons, of which the p orbital along the axis of Vzz holds 0.83 electrons, and the two across it 1.01 each on average. These counts move charge from anions to cations, so they compare only between sites with like neighbours, and to about 0.03 electron. In our tests such counts followed large changes of a gradient, but not always those of about 10%. In a few test crystals an s electron was worth about +3.6 mm/s of shift, and a p electron −0.4."]}, "run_times": {"this_property": ["r²SCAN single point with electric field gradients, 2 runs (20 atoms): 37 s (135 k-points) and 76 s (288 k-points) on 16 vCPUs (Intel Xeon).", "r²SCAN single point (20 atoms, 135 k-points): 55 s on 16 vCPUs (Intel Xeon).", "Together these used 45 vCPU-minutes."]}}